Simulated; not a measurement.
{"formula": "TlCuGaF6", "space_group": "C2", "property": "magnetic ground state among collinear orders", "method": {"name": "r²SCAN", "program": "dft", "known_error": "On insulators without a U in our tests, it told rightly whether a magnet has a net moment or is an antiferromagnet in 124 of 135, missed measured ordered moments by 0.4 μB on average, and gave an order to 9 of 22 that really have none. Its competing phases and elements may have used any of our builds. Put on one zero, their energies agreed within 0.13 meV per atom in nine of ten, but about one magnetic run in fifty ended in another state."}, "notes": ["The moments are spins alone, and a site's is that within a sphere whose radius is about 0.4 of its atom's shortest bond.", "A label such as F1 counts that element's sites, in the structure's order.", "The values with spin–orbit coupling rest on a further run, with no atom moved and the spins started along c. All the others leave it out."], "caution": "Some of these results are doubtful; see the notes after them.", "values": {"magnetic_order": "ferromagnetic", "kind_of_order_is_decided_in_this_method": false, "net_moment_μB_per_formula_unit": 1.0, "magnetisation_T": 0.08, "site_moments_μB": {"Cu": 0.78, "F1": 0.06, "F3": 0.05}, "with_spin_orbit": {"sizes_of_spin_moments_μB": {"Cu": 0.78}, "net_spin_moment_μB_per_formula_unit": 1.0}, "without_it_on_the_same_k_points": {"sizes_of_spin_moments_μB": {"Cu": 0.78}, "net_spin_moment_μB_per_formula_unit": 1.0}, "list_of_orders": [{"order": "parallel spins", "energy_meV_per_magnetic_atom": 0}, {"order": "spins opposed in none of the Cu–Cu pairs at 5.18 Å and all at 6.05 Å", "energy_meV_per_magnetic_atom": 0.0}, {"order": "spins opposed in half of the Cu–Cu pairs at 5.18 Å and none at 6.05 Å", "energy_meV_per_magnetic_atom": 0.2}, {"order": "spins opposed in all of the Cu–Cu pairs at 5.18 Å and all at 6.05 Å", "energy_meV_per_magnetic_atom": 0.2}]}, "structure": {"cell": {"a": 5.424, "b": 8.837, "c": 6.053, "beta": 91.86}, "sites": [["Tl", "2a", 0, 0, 0], ["Cu", "2b", 0, 0.6734, 0.5], ["Ga", "2b", 0, 0.3357, 0.5], ["F", "4c", 0.118, 0.505, 0.6758], ["F", "4c", 0.1544, 0.2026, 0.6966], ["F", "4c", 0.1969, 0.8237, 0.6573]], "relaxed_in": "r²SCAN", "starting_structure": "a calculated one from the Alexandria database"}, "ground_state": {"method": "r²SCAN", "program": "dft", "energy_above_hull_meV_per_atom": 31}, "notes_on_the_results": {"notes": ["By their coarse meshes of k-points, the list's energies can be several meV off.", "The lowest orders that were compared lie within 1 meV per magnetic atom of each other, so in this method the crystal would order only below about 10 K, if at all, unless other pairs of spins couple more strongly.", "The magnetic order is undecided, since the lowest states are too close to rank with confidence. One of them has opposed spins and no net moment, and the values are for another.", "This is the lowest state found from seven collinear starts. The list's distances and energies, per Cu, are from rougher runs with fewer k-points, on the structure relaxed from parallel spins. With the full k-points, and relaxed only where that promised a gain, the best other state lies within 0.1 meV per Cu of it. In the rougher runs, an opposed order at +0.2 meV per Cu has a gap in r²SCAN that is 0.07 eV wider than parallel spins'. The list leaves out further states, from +0.3 up.", "Without a U, the gap in r²SCAN of a compound with moments on an open d shell can be several times too narrow."]}}